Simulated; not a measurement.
{"title": "Diffusion of Sn through MoSi₂, by Si vacancies", "series": ["Guests in MoSi₂, on the Si site", "Sn in silicides, on a non-metal's site"], "method": "Plane-wave PAW DFT in our DFT code, in a neutral periodic cell of the ideal crystal, of fixed size, at 0 K, with no zero-point energy or spin–orbit coupling. The learned potential PET-OMat-S 1.0 proposed starting structures, and gives none of the values. r²SCAN relaxed them with quicker settings: a 2×2×2 k-mesh, a smearing of 0.2 eV, coarser grids, larger cores for a host's late metals, and plane waves that fade out around 390 eV. r²SCAN's energies are single points at those structures, on a 5×5×5 mesh (interpolated from a coarser one) with that cutoff at 450 eV and a search for lower electronic and magnetic states, and are extrapolated from a smearing of 0.1 eV to none. PBEsol, RPBE and optB86b-vdW gave single points on the coarse mesh, with spin only where r²SCAN has moments and with those structures stretched to each one's own lattice, and take r²SCAN's correction for the mesh.", "search": "The potential found 14 forms and tried 40 paths between them. r²SCAN then made 8 relaxations, screened the saddles that could matter by single points, and made 4 climbing-image elastic bands, from bent starts. No saddle's vibrations were calculated. The search allows one vacancy, within 4.7 Å of the guest, and at most one host atom on a wrong site, so it leaves out clusters of vacancies. This is diffusion through the perfect lattice, while in a real film grain boundaries are often much faster.", "definitions": "The migration barrier is the highest saddle of the lowest path found on which the guest can travel without end, over the defect's lowest form. The pair has to travel as a whole, so the vacancy must also get round the guest, or leave it and come back. A binding energy is positive where the two attract. The activation energies are the highest saddle over the lone guest on its site, with and without the cost of making the vacancy, and hold at low temperature while few guests are paired. But where a vacancy costs less than the binding energy, most guests on these sites are paired in equilibrium, so the one with equilibrium vacancies counts from the pair, and equals the migration barrier. Clusters aren't allowed for. A guest that prefers another sort of site has to pay that difference too. A removed host atom goes to a reservoir at either of two limits. Each is where the host meets that pure element (body-centred cubic Mo; diamond-cubic Si) or, if that comes first, where the other element's vacancies cost nothing. Each method has its own limits, which are named as in r²SCAN. These are outer bounds, which ignore antisites, the host's other compounds and any that the guest would form. A relaxation volume is by how much the defect would swell the crystal at a fixed shape (which the bulk modulus also assumes), and directions are on the conventional cell's three axes.", "known_errors": "Against measurements, the main method's activation energies with equilibrium vacancies, taken at a pure element's chemical potential or midway between the two and not at these records' narrower limits, were 51% off on average (2.25 eV, and at worst 101% too high, for Mo in MoSi₂) for 10 cases in TiC, ZrC, NbC, NiAl, MoSi₂, TiSi₂, CoSi₂ and TiN, and 9 were too high. That misses our mark for the values. The other functionals erred alike. The cell's size and the search's limits explain a part. The rest, which wasn't tested, is probably that real samples are off stoichiometry, and diffuse by clusters of defects or along boundaries. So diffusion in a real film may be many decades faster. The barrier wasn't checked apart from the other terms. In tests, a final mesh 1.6 times as dense moved 9 barriers by 0.01 eV on average (0.4% of their size, and 0.03 eV at most), and 21 vacancies' formation energies by 0.03 eV on average (1.4% of their size, and 0.13 eV at most). Cells of twice the size moved 14 barriers by 0.09 eV on average (3.0% of their size, and 0.39 eV at most), and 12 vacancies' formation energies by 0.07 eV on average (2.3% of their size, and 0.29 eV at most). VASP in our DFT code's place moved 7 barriers by 0.01 eV on average (0.3% of their size, and 0.02 eV at most), and 4 vacancies' formation energies by 0.01 eV on average (0.3% of their size, and 0.02 eV at most). The search can miss a lower path or form. Of 53 routes that a test searched again, twice as hard and with other potentials, 4 ended with a saddle or a resting form over 0.1 eV lower, and 2 with one that much higher, by up to 23% of the barrier. Binding energies are less sure in proportion. The denser mesh moved 7 of them by 0.03 eV on average (9% of their size, and 0.06 eV at most), and the larger cells moved 10 by 0.04 eV (10%, and 0.14 eV at most).", "host": {"name": "MoSi₂", "structure": "tetragonal MoSi₂ type", "space_group": "I4/mmm (139)", "r²SCAN lattice constants, Å": [3.202, 3.202, 7.819], "r²SCAN bulk modulus, GPa": 219, "supercell": "192 sites, at least 15.01 Å from their images", "formation energy, eV per atom": {"r²SCAN": -0.47, "PBEsol": -0.6, "RPBE": -0.46, "optB86b-vdW": -0.46}, "r²SCAN mean Bader charges, e": {"Mo": 0.15, "Si": -0.08}, "r²SCAN chemical potentials, in eV from the pure elements'": {"Mo-rich": {"Si": -0.71}, "Si-rich": {"Mo": -1.41}}}, "values": {"migration barrier, eV": {"r²SCAN": 0.84, "PBEsol": 0.85, "RPBE": 0.79, "optB86b-vdW": 0.77}, "binding energy of the lowest pair, eV": {"r²SCAN": 0.53, "PBEsol": 0.52, "RPBE": 0.52, "optB86b-vdW": 0.5}, "activation energy at a fixed concentration of vacancies, eV": {"r²SCAN": 0.3, "PBEsol": 0.34, "RPBE": 0.27, "optB86b-vdW": 0.27}, "r²SCAN binding energy of a pair 4.52 Å apart, partly with the quicker settings, eV": 0.0, "the path's highest hop that moves the guest": {"in which": "the guest moves 2.08 Å", "its top over the lowest pair, eV": {"r²SCAN": 0.53, "PBEsol": 0.51, "RPBE": 0.45, "optB86b-vdW": 0.46}}, "directions": "That barrier is for travel within the (0 0 1) plane or any equivalent. A vacancy that goes further than 4.7 Å from the guest wasn't tried, and might open more directions at that barrier.", "migration barrier in all three dimensions (an upper bound), eV": {"r²SCAN": 1.82, "PBEsol": 1.7, "RPBE": 1.63, "optB86b-vdW": 1.52}, "agreement": "r²SCAN, PBEsol, RPBE and optB86b-vdW put the migration barrier from 0.77 to 0.85 eV, a spread of 10% of r²SCAN's value."}, "rates": {"about": "Each is log₁₀ of a rate in s⁻¹, as ν exp(−E/kT) with that functional's energy. ν is 5 THz, the frequency in a sine-shaped well of the limiting hop's r²SCAN height, length and mass. That leaves out the entropy and the number of equivalent hops, which can add two or more decades, and an error of 0.1 eV is 0.75 decades at 400 °C.", "one pair's passages over the highest saddle": {"100 °C": {"r²SCAN": 1.4, "PBEsol": 1.2, "RPBE": 2.0, "optB86b-vdW": 2.3}, "400 °C": {"r²SCAN": 6.4, "PBEsol": 6.3, "RPBE": 6.8, "optB86b-vdW": 6.9}, "800 °C": {"r²SCAN": 8.8, "PBEsol": 8.7, "RPBE": 9.0, "optB86b-vdW": 9.1}}}, "the lowest form, in r²SCAN": {"form": "The guest is on a site of Si, 0.28 Å from its centre. Empty site: Si (2.4 Å from the guest).", "guest's nearest atoms' distances, Å": {"Mo": [2.62, 2.63, 2.76, 2.76, 2.91], "Si": [2.64, 2.64, 2.76, 2.81, 2.97, 2.98, 3.35, 3.35]}, "guest's Bader charge, e": 0.29, "guest's Bader volume, Å³": 16.4, "guest's moment, μB": 0.0, "relaxation volume, Å³": 6.1, "atoms around the guest (x y z from it, Å)": "Mo -1.48 1.48 -1.57; Mo 0.23 -0.23 2.61; Si 1.79 1.49 1.25; Si -1.49 -1.79 1.25; Mo 1.81 1.47 -1.47; Mo -1.47 -1.81 -1.47; Si 0.17 -0.17 -2.75; Si 1.79 -1.79 1.22; Mo 1.79 -1.79 -1.45; Si -2.97 -0.08 -0.12; Si 0.08 2.97 -0.12; Si 3.34 -0.16 -0.13; Si 0.16 -3.34 -0.13"}, "the highest saddle, in r²SCAN": {"that atom's nearest atoms' distances, Å": {"Si": [2.37, 2.48, 2.98, 3.08], "Mo": [2.38, 2.47, 2.7], "Sn": [2.76]}, "guest's nearest atoms' distances, Å": {"Si": [2.66, 2.67, 2.7, 2.74, 2.76, 3.13, 3.24, 3.27], "Mo": [2.67, 2.68, 2.73, 2.78]}, "guest's Bader charge, e": 0.21, "guest's Bader volume, Å³": 15.9, "guest's moment, μB": 0.0, "relaxation volume, Å³": 8.6, "atoms around the guest (x y z from it, Å)": "Si 1.65 1.64 1.29; Mo 0.09 -0.13 2.66; Si -1.60 -1.69 1.31; Mo -1.64 1.53 -1.46; Si 0.05 -0.06 -2.70; Mo 1.73 1.51 -1.44; Mo -1.59 -1.73 -1.40; Si 1.69 -1.72 1.29; Si -1.22 2.33 0.83; Mo 1.68 -1.72 -1.39; Si -3.13 -0.06 -0.06; Si 3.24 -0.07 -0.07; Si 0.04 -3.27 -0.07"}, "path": {"about": "Energies here are r²SCAN's with the quicker settings, over form A, which is the lowest with the final ones. These hops can be repeated without end, and each round advances the guest by 1.6 Å along [0 1 0] on average.", "forms": {"A": {"energy, eV": 0.0, "form": "The guest is on a site of Si, 0.28 Å from its centre. Empty site: Si (2.4 Å from the guest)."}, "B": {"energy, eV": 0.52, "form": "The guest is on a site of Si, 0.08 Å from its centre. Empty site: Si (3.1 Å from the guest)."}}, "hops": [{"from": "A", "to": "B", "top, eV": 0.84}, {"from": "B", "to": "A", "top, eV": 0.84}, {"from": "A", "to": "A", "in which": "the guest moves 2.08 Å", "top, eV": 0.55}]}, "run_times": ["r²SCAN relaxation of the perfect supercell, in our DFT code (192 atoms): 129 s on 16 vCPUs (AMD EPYC).", "r²SCAN single points at the full cutoff, on the fine mesh with a search for lower electronic states, and on the coarse mesh, in our DFT code, 9 runs (191 to 192 atoms): 593 to 1,398 s each on 32 vCPUs (AMD EPYC, Intel Xeon).", "single points in PBEsol, RPBE, optB86b-vdW, in our DFT code, 4 runs (191 to 192 atoms): 216 to 1,713 s each on 8 vCPUs (AMD EPYC).", "relaxations of a reference crystal or molecule in each functional, in our DFT code, 8 runs (1 to 8 atoms): 5 to 59 s each on 8 vCPUs (AMD EPYC).", "a search for forms and paths with the learned potential PET-OMat-S 1.0, which only proposes structures (191 atoms): 327 s on 8 vCPUs (AMD EPYC).", "a stretch of the search for the lowest path, which is many r²SCAN relaxations and elastic bands, in our DFT code (191 atoms): 2,555 s on 16 vCPUs (AMD EPYC).", "a search for single sites' forms with the learned potential PET-OMat-S 1.0, which only proposes structures, 2 runs (191 to 192 atoms): 80 to 585 s each on 4 vCPUs (AMD EPYC).", "r²SCAN relaxations of one site, in our DFT code, 2 runs (191 to 192 atoms): 144 to 147 s each on 8 vCPUs (AMD EPYC)."]}